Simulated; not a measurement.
{"formula": "CaNiN", "space_group": "P4/mmm", "property": "Bader charges", "method": {"name": "r²SCAN, with Bader's analysis of the density", "program": "our DFT code", "known_error": "In our tests on over 100 crystals, our DFT code's and VASP's mean charges of an element differed by 0.01 e in the median, and by about 0.3 e at most, in perchlorates, where our DFT code's match a calculation with all the electrons."}, "notes": ["A Bader charge is not an oxidation state: in a salt it's usually smaller, and in an alloy it also counts how the atoms share the space.", "Our own script averages the atoms' charges, and gives any maximum of the density on a bond between two like atoms of a non-metal or metalloid to those atoms.", "The remaining notes are on the crystal's structure and ground state.", "r²SCAN can choose the wrong magnetic order, or give one to a crystal that really has none."], "caution": "The crystal's structure or ground state is in some doubt; see the notes after the results.", "structure": {"cell": {"a": 3.559, "c": 3.515}, "sites": [["Ca", "1a", 0, 0, 0], ["Ni", "1d", 0.5, 0.5, 0.5], ["N", "1c", 0.5, 0.5, 0]], "relaxed_in": "r²SCAN", "starting_structure": "a calculated one from the Alexandria database"}, "values": {"mean_charges_e": {"Ca": 1.44, "Ni": 0.06, "N": -1.5}, "mean_basin_volumes_Å3": {"Ca": 12.8, "Ni": 18.2, "N": 13.6}}, "ground_state": {"method": "r²SCAN", "program": "our DFT code", "energy_above_hull_meV_per_atom": null, "magnetic_order": "antiferromagnetic"}, "notes_on_the_results": {"notes": ["The remaining notes are on the crystal's structure and ground state.", "The crystal lies at least 23 meV per atom above another structure of this formula, a measured one (COD 1005001) in space group P4_2/mmc.", "Calculated moments can open a gap as narrow as this crystal's in one that is really a metal, as r²SCAN's do in TaSe₂, though a real gap may also be wider.", "Along its straight Ni–N chains the spins run two up and two down, with 0.47 μB within each Ni atom's sphere.", "Its energy above the hull isn't given, since the listed energies of the other structures of this formula come from searches without this order's period of four Ni atoms."]}, "run_times": {"this_property": ["Our DFT code, r²SCAN single point with Bader charges (12 atoms, 243 k-points, spin-polarised): 33 s on 4 vCPUs (Intel Xeon)."]}}